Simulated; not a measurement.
{"material": "Aea2 Si₂CN₄(100) on Fm-3m Ag(111)", "what": "A dielectric film's permittivity, and the inverse capacitance of its ideal interface, calculated in r²SCAN+rVV10", "check_against_measurements": "The interface capacitance from this method failed its check against measurements, so it is only an ideal, abrupt interface's and shouldn't be taken for a real device's. On six measured capacitors it did worse than guessing, being about 60 m²/F too low for two of amorphous Al₂O₃, for which sapphire stood in, and from 7 too low to 9 too high for the others. The permittivities were far better than guessing, but also missed the bars that were set beforehand: the static one through a few crystals with soft modes, and the electronic one narrowly.", "cell": {"method": "Both lattices are from r²SCAN+rVV10 in VASP, and the electrode is strained to fit the film. This is the pair's smallest fit, whose faces needn't be those that would grow. The learned potential PET-MAD, with D3's dispersion, relaxed 32 placings and chose the endings and how the two lie. r²SCAN+rVV10 in our DFT code then relaxed the stack to 0.01 eV/Å, within any symmetry that it nearly had, and with the electrode's last 3 Å held where that potential left it. The DFT runs have no spin. It wasn't searched for unstable modes, and nothing tests whether the two would react.", "film": {"bulk_lattice_lengths_A": [5.447, 13.937, 4.835], "atoms": 63, "thickness_between_outer_atoms_A": 22.9, "plane_at_the_interface_before_relaxing": "1 Si and 1 N"}, "electrode": {"bulk_lattice_lengths_A": [4.083, 4.083, 4.083], "atoms": 25, "thickness_between_outer_atoms_A": 10.0, "plane_at_the_interface_before_relaxing": "5 Ag", "strain_in_the_plane": "−3.3% and −3.5%"}, "shortest_distance_across": "2.30 Å, from the electrode's Ag to the film's N"}, "definitions": "The permittivity is along the film's normal. For a film of thickness t, 1/C per area is t/(ε ε₀) plus this one interface's inverse capacitance, and a capacitor's other interface adds its own. t counts from where the film would begin if all its atoms had the density of its middle, and each Å by which that plane is moved into the film adds 11.29/ε m²/F. A negative value only means that the film acts thinner than t. The added oxide thickness is the same quantity in Å of SiO₂. The electrode's imperfect screening is included. A small part of that, the Fermi level's rise within its bands, was worked out from its levels outside the program. Here t counts from 0.97 Å above the electrode's highest atom. Our DFT code's own output counts t from the input's dielectric_boundary, midway between the two sides, and lacks that small part, so it prints another value.", "with_relaxed_ions": {"method": "r²SCAN+rVV10, on 6×4 k-points with 0.15 eV of Gaussian smearing. A charged sheet over the film draws in 3×10¹² electrons per cm², and the values come from a straight line through the potential's change in the film. The ions relax in its field, at 0 K, with the film free along its normal and in shear but clamped in its plane. Constant forces cancel those that the first relaxation left.", "program": "Our DFT code (PAW, 500 eV)", "known_error": "The permittivity was a median of 4% from measurements at room temperature, on 39 crystals, but four of the five measured above 30 came out 18 to 110% too high. The inverse capacitance failed its check, and in trials on about 40 stacks a thicker film, a tighter relaxation or an electrode's finer k-mesh moved it by up to 0.8 m²/F, but for one that then fell into another structure.", "errors_from_the_lines_bend_and_any_leak_alone": {"permittivity": 0.01, "inverse_capacitance_m2_per_F": 0.05}, "static_permittivity": 5.12, "inverse_interface_capacitance_m2_per_F": -2.0, "added_oxide_thickness_A": -0.7}, "with_frozen_ions": {"method": "r²SCAN+rVV10, on 6×4 k-points with 0.15 eV of Gaussian smearing. A charged sheet over the film draws in 3×10¹² electrons per cm², and the values come from a straight line through the potential's change in the film. The ions are frozen.", "program": "Our DFT code (PAW, 500 eV)", "known_error": "The permittivity was 5% too high on average, against 36 measured crystals. This inverse capacitance wasn't compared with measurements. A k-mesh twice as fine moved it by up to 0.3 m²/F on ten electrodes. VASP repeated it within 0.5 on five of the six stacks that had a value in both codes.", "errors_from_the_lines_bend_and_any_leak_alone": {"permittivity": 0.005, "inverse_capacitance_m2_per_F": 0.09}, "electronic_permittivity": 2.89, "inverse_interface_capacitance_m2_per_F": -2.3, "added_oxide_thickness_A": -0.8}, "bulk_crystal": {"method": "The dielectric response of the film's bulk crystal in r²SCAN+rVV10, along the film's normal, at 0 K and in a fixed cell", "program": "our DFT code", "known_error": "Against measurements, the electronic value was 5% too high on average (41 crystals). The static one was a median of 5% off (43), but up to 60% too high where a mode is soft, and over three times too high in rutile.", "pressure_at_this_lattice_GPa": -0.2, "static_permittivity": 5.17, "electronic_permittivity": 2.85}, "structure": {"about": "As relaxed above. The first 63 atoms are the film's.", "cell_in_the_plane_A": [[4.835, 0.0], [2.418, 6.968]], "symbols": "N Si N C N Si N N Si N C N Si N N Si N C N Si N N Si N C N Si N N Si N C N Si N N Si N C N Si N N Si N C N Si N N Si N C N Si N N Si N C N Si N Ag Ag Ag Ag Ag Ag Ag Ag Ag Ag Ag Ag Ag Ag Ag Ag Ag Ag Ag Ag Ag Ag Ag Ag Ag", "positions_A": "4.11 1.43 40.56; 2.61 1.08 40.10; 1.91 -0.42 40.20; 4.54 5.34 40.15; 4.67 4.16 40.10; 4.82 2.54 39.55; 1.67 2.23 39.27; 4.10 2.49 37.94; 2.42 2.87 37.82; 2.16 4.54 37.67; 7.04 5.69 37.31; 4.61 -0.12 36.97; 4.84 1.56 36.69; 1.68 1.97 36.54; 4.11 2.00 35.19; 2.42 1.71 35.01; 2.11 0.12 34.48; 2.15 -1.08 34.56; 4.54 4.68 34.65; 4.84 3.11 34.09; 1.69 2.80 33.89; 4.10 2.88 32.54; 2.43 3.28 32.41; 2.18 4.95 32.18; 4.63 -0.86 31.84; 4.60 0.30 31.50; 4.85 1.96 31.28; 1.68 2.37 31.14; 4.11 2.45 29.79; 2.42 2.14 29.60; 2.12 0.57 29.04; 2.15 -0.63 29.15; 4.54 5.13 29.26; 4.84 3.56 28.70; 1.69 3.26 28.50; 4.10 3.33 27.15; 2.43 3.74 27.02; 2.18 5.41 26.79; 4.63 -0.40 26.45; 4.60 0.75 26.11; 4.85 2.42 25.89; 1.68 2.82 25.76; 4.11 2.91 24.41; 2.42 2.60 24.21; 2.12 1.03 23.64; 2.15 -0.17 23.76; 4.54 5.60 23.87; 4.84 4.02 23.31; 1.69 3.72 23.12; 4.10 3.79 21.77; 2.43 4.20 21.64; 2.20 5.88 21.42; 4.64 0.06 21.06; 4.60 1.22 20.70; 4.84 2.89 20.50; 1.68 3.29 20.38; 4.10 3.40 19.01; 2.42 3.08 18.82; 2.21 1.45 18.30; 2.33 0.28 18.61; 4.81 6.06 18.83; 4.90 4.55 17.98; 1.66 4.06 17.67; 3.94 3.19 6.00; 5.55 3.19 8.44; 4.73 1.81 10.86; 3.92 3.22 13.33; 5.56 3.18 15.63; 1.52 1.80 6.00; 3.13 1.80 8.44; 2.31 0.41 10.86; 1.51 1.82 13.25; 3.12 1.79 15.69; 3.94 5.98 6.00; 5.55 5.98 8.44; 4.73 4.59 10.86; 3.91 5.97 13.25; 5.52 5.98 15.56; 3.94 0.40 6.00; 0.71 0.40 8.44; 2.31 5.99 10.83; 3.92 0.42 13.25; 0.68 0.41 15.61; 6.36 4.58 6.00; 3.13 4.59 8.44; 2.32 3.20 10.85; 6.37 4.59 13.25; 3.17 4.64 16.04"}, "run_times": ["structure search with the learned potential PET-MAD and D3 (88 atoms): 292 s on 16 vCPUs (AMD EPYC).", "r²SCAN+rVV10 relaxation of the stack in our DFT code (88 atoms): 519 s on 16 vCPUs (AMD EPYC).", "r²SCAN+rVV10 gating of the stack with frozen ions in our DFT code (88 atoms): 418 s on 16 vCPUs (AMD EPYC).", "r²SCAN+rVV10 gating of the stack with relaxed ions in our DFT code (88 atoms): 1,232 s on 32 vCPUs (AMD EPYC).", "r²SCAN+rVV10 dielectric response of the bulk crystal in our DFT code (14 atoms): 118 s on 16 vCPUs (AMD EPYC)."]}